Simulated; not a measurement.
{"formula": "FrNbTe3", "space_group": "P6_3mc", "property": "relaxed structure and formation energy", "method": {"name": "r²SCAN+rVV10", "program": "dft", "known_error": "On compounds with a large volume per atom in our tests, it missed measured formation enthalpies by 0.06 eV per atom and volumes by 1.7% on average."}, "notes": ["A learned potential took the relaxation's first steps, and DFT finished it. No distortion of lower symmetry was looked for, except any that an order of spins or orbitals brings, so the crystal may be unstable against one.", "The values with spin–orbit coupling rest on a further run, with no atom moved. All the others leave it out.", "The hull is built from a list of measured and predicted phases of these elements, in the same method. Most of those were relaxed by a learned potential and then loosely by DFT, which in a few left the potential's cell as it was.", "The states at the Fermi level are averaged over about 0.1 eV.", "The formation energy is relative to bcc Fr (a calculated form, as the solid has never been made), bcc Nb and trigonal Te.", "Our list of phases has no other structure of this formula, so none was compared.", "Nearly all the compounds of Fr from which the hull is built are copies of like elements' compounds, so a missing competing phase is likelier than usual.", "Francium has no stable isotope, so this crystal is radioactive."], "structure": {"cell": {"a": 8.151, "c": 6.356}, "sites": [["Fr", "2b", "1/3", "2/3", 0], ["Nb", "2a", 0, 0, 0.2202], ["Te", "6c", 0.1637, 0.8363, 0.4968]], "relaxed_in": "r²SCAN+rVV10", "before_relaxation": {"source": "a guess, made by putting other elements into another crystal's structure, with its cell estimated from like compounds, by learned potentials and a fit to DFT's volumes", "space_group": "P6_3mc", "cell": {"a": 8.2, "c": 6.437}, "sites": [["Fr", "2b", "1/3", "2/3", 0], ["Nb", "2a", 0, 0, 0.2058], ["Te", "6c", 0.1645, 0.8355, 0.4966]]}}, "values": {"formation_energy_eV_per_atom": -0.747, "energy_above_hull_meV_per_atom": 0, "band_gap_eV": 0.0, "states_at_fermi_level_per_eV_per_atom": 0.25, "unenhanced_sommerfeld_coefficient_mJ_per_K2_per_mol_of_atoms": 0.58, "density_g_per_cm3": 6.34, "volume_Å3_per_atom": 36.57, "magnetic_order": "none", "formation_energy_with_spin_orbit_eV_per_atom": -0.757, "band_gap_with_spin_orbit_eV": 0.0, "states_at_fermi_level_with_spin_orbit_per_eV_per_atom": 0.2, "dimensions_of_bonding": 3, "is_polar": true, "nearest_neighbours_Å": {"Nb–Te": 2.71, "Fr–Te": 3.96}, "neighbours": {"Fr": "12 Te (3 at 3.96, 3 at 4.00 and 6 at 4.08 Å) [FrTe₁₂ anticuboctahedron]", "Nb": "6 Te (3 at 2.71 and 3 at 2.90 Å) and 2 Nb at 3.18 Å [NbTe₆ octahedron, angles 87 to 95°]", "Te": "2 Nb at 2.71 and 2.90 Å (69° apart) and 4 Fr (1 at 3.96, 1 at 4.00 and 2 at 4.08 Å)"}, "lowest_mixture_of_other_formulas": [{"formula": "NbTe2", "space_group": "C2/m", "share_of_atoms": 0.6, "formation_energy_eV_per_atom": -0.547, "structure_is_from": "the Materials Project"}, {"formula": "Fr2Te2", "space_group": "Pbam", "share_of_atoms": 0.4, "formation_energy_eV_per_atom": -1.03, "structure_is_by_analogy": true}], "energy_above_that_mixture_meV_per_atom": -7}, "notes_on_the_results": {"notes": ["Through its 6 Te, Nb shares faces with 2 Nb. That count leaves out Fr.", "The relaxed crystal is itself among the listed phases, one built by analogy with a form of CsTaTe₃.", "No lower state came from starting with parallel spins.", "It has no gap, as the valence and conduction bands overlap, by at least 0.30 eV.", "With spin–orbit coupling it has no gap, as the valence and conduction bands overlap by at least 0.22 eV. Without it there is none, as they overlap by at least 0.30 eV. The two overlaps come from different k-points, so a change in them needn't all be the coupling's."]}, "run_times": {"relaxation_and_ground_state": ["The learned potential PET-MAD, first guess at the structure, which DFT may not use (10 atoms): 10 s on 4 vCPUs (Intel Xeon).", "r²SCAN+rVV10 single point, 4 runs (10 atoms): from 15 s (150 k-points, light settings) to 2.1 min (150 k-points, spin-polarised, light settings) on 4 vCPUs, summing to 5.1 min.", "r²SCAN+rVV10 relaxation, 2 runs (10 atoms): 20 s (288 k-points, 2 steps) and 2.7 min (150 k-points, 11 steps) on 16 vCPUs.", "r²SCAN+rVV10 single point with band energies, 2 runs (10 atoms, 150 k-points): 17 s (bands at 78 k-points) and 55 s (bands at 211 k-points) on 16 vCPUs (AMD EPYC).", "r²SCAN+rVV10 single point with band energies, 2 runs (10 atoms, 150 k-points): 33 s (bands at 6 k-points) and 34 s (bands at 10 k-points) on 4 vCPUs (AMD EPYC).", "r²SCAN+rVV10 single point with density of states (10 atoms, 80 k-points, 640-point k-mesh for the density of states): 27 s on 16 vCPUs (Intel Xeon).", "r²SCAN+rVV10+SOC single point with density of states (10 atoms, 80 k-points, 640-point k-mesh for the density of states): 1.8 min on 16 vCPUs (AMD EPYC).", "r²SCAN+rVV10+SOC single point with band energies (10 atoms, 80 k-points, bands at 10 k-points): 49 s on 16 vCPUs (AMD EPYC).", "Together these used 2.4 vCPU-hours."]}}